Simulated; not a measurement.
{"formula": "C30H26Co3O16", "space_group": "P-1", "property": "orbital make-up of the electronic states", "method": {"name": "r²SCAN+rVV10, with Löwdin's projections of the states", "program": "our DFT code", "known_error": "In our tests on 61 crystals, our DFT code and VASP agreed within 0.05 eV on a centre and 1 point on a share nine times in ten, but another choice of orbitals often changes a share by 10 to 60% of itself, and typically moves a centre by 0.1 eV, or by 0.3 for an early metal's d and 0.7 for a metal's p."}, "notes": ["Our DFT code projects the states on free atoms' orbitals, made orthogonal by Löwdin's method, and our own script averages over energy, so counts and shares are approximate.", "A shell's centre is the mean energy of the middle 80% of its filled states, over all its element's atoms, and its marks are the means around their 10% and 90% points. Its count includes its share of the bonds, so a formally empty shell has one too.", "Energies are from the valence-band top, and states are counted down to −12 eV. A shell may have gaps between its marks, so its centre is a mean and needn't be a level. Weight in a distant band can pull a mark far out, and the centre too.", "The shares of the highest filled and the lowest empty state are means over any states that are degenerate with them. Those within 0.3 eV can differ, since a flatter band nearby can outweigh that state.", "The rest of the states lies in shells that aren't named, such as most elements' outer s, or in no orbital, as between the atoms. Most metals' empty p shells aren't projected on, so their neighbours' counts and shares take in part of that weight.", "The remaining notes are on the crystal's structure and ground state.", "Without a U, the gap in r²SCAN+rVV10 of a compound with moments on an open d shell can be several times too narrow.", "r²SCAN+rVV10 can choose the wrong magnetic order, or give one to a crystal that really has none."], "caution": "Some of these results are doubtful; see the notes after them.", "values": {"filled_shells": {"Co 3d": {"electrons_per_atom": 7.2, "centre_eV": -1.88, "lower_mark_eV": -5.2, "upper_mark_eV": -0.1}, "H 1s": {"electrons_per_atom": 0.5, "centre_eV": -7.36, "lower_mark_eV": -10.6, "upper_mark_eV": -4.4}, "C 2p": {"electrons_per_atom": 2.5, "centre_eV": -5.98, "lower_mark_eV": -10.2, "upper_mark_eV": -2.4}, "O 2p": {"electrons_per_atom": 4.8, "centre_eV": -5.2, "lower_mark_eV": -8.9, "upper_mark_eV": -2.4}}, "shares_within_0.3_eV_of_the_valence_band_top_percent": {"Co 3d": 90, "O 2p": 7, "C 2p": 2, "the rest": 1}, "shares_within_0.3_eV_of_the_conduction_band_bottom_percent": {"C 2p": 71, "O 2p": 22, "Co 3d": 3, "H 1s": 1, "the rest": 4}, "shares_of_the_highest_filled_state_percent": {"Co 3d": 89, "O 2p": 7, "C 2p": 3, "the rest": 1}, "shares_of_the_lowest_empty_state_percent": {"C 2p": 72, "O 2p": 22, "Co 3d": 2, "H 1s": 1, "the rest": 4}, "other_spins_edge_below_the_valence_band_top_eV": 0.05, "other_spins_edge_above_the_conduction_band_bottom_eV": 0.01, "top_and_bottom_have_opposite_spins": false}, "structure": {"cell": {"a": 6.53, "b": 10.073, "c": 12.24, "alpha": 74.55, "beta": 75.76, "gamma": 86.04}, "sites": [["Co", "1a", 0, 0, 0], ["Co", "2i", 0.4833, 0.0905, 0.0814], ["H", "2i", 0.1144, 0.6275, 0.4929], ["H", "2i", 0.1055, 0.1267, 0.1756], ["H", "2i", 0.1131, 0.2973, 0.3394], ["H", "2i", 0.2003, 0.3669, 0.0553], ["H", "2i", 0.2022, 0.0201, 0.27], ["H", "2i", 0.2562, 0.8834, 0.1136], ["H", "2i", 0.3073, 0.5543, 0.1228], ["H", "2i", 0.2778, 0.2212, 0.92], ["H", "2i", 0.3225, 0.4283, 0.6669], ["H", "2i", 0.4322, 0.6095, 0.7428], ["H", "2i", 0.4298, 0.1567, 0.3628], ["H", "2i", 0.5088, 0.2744, 0.875], ["H", "2i", 0.5111, 0.0787, 0.5599], ["C", "2i", 0.0005, 0.5755, 0.2332], ["C", "2i", 0.0233, 0.3083, 0.5179], ["C", "2i", 0.0738, 0.6831, 0.2763], ["C", "2i", 0.0699, 0.2666, 0.6273], ["C", "2i", 0.0859, 0.4123, 0.1154], ["C", "2i", 0.1227, 0.6343, 0.8467], ["C", "2i", 0.1459, 0.5177, 0.1536], ["C", "2i", 0.1517, 0.2675, 0.4237], ["C", "2i", 0.1887, 0.7482, 0.8882], ["C", "2i", 0.2081, 0.4722, 0.7285], ["C", "2i", 0.2443, 0.1804, 0.6423], ["C", "2i", 0.2701, 0.5744, 0.77], ["C", "2i", 0.2759, 0.118, 0.7618], ["C", "2i", 0.3304, 0.1871, 0.4373], ["C", "2i", 0.3759, 0.1439, 0.5463], ["O", "2i", 0.046, 0.8329, 0.9189], ["O", "2i", 0.1285, 0.1413, 0.8453], ["O", "2i", 0.2198, 0.1114, 0.2179], ["O", "2i", 0.2593, 0.7219, 0.2444], ["O", "2i", 0.2841, 0.9618, 0.046], ["O", "2i", 0.3794, 0.7533, 0.8886], ["O", "2i", 0.3939, 0.2512, 0.9449], ["O", "2i", 0.4367, 0.0464, 0.774]], "relaxed_in": "r²SCAN+rVV10", "starting_structure": "a measured one from the Crystallography Open Database"}, "ground_state": {"method": "r²SCAN+rVV10", "program": "our DFT code", "energy_above_hull_meV_per_atom": 168, "magnetic_order": "ferrimagnetic", "kind_of_order_is_decided_in_this_method": false}, "notes_on_the_results": {"notes": ["What a shell has below the lowest energy that is counted, as in the 2s bands of N, O and F, is left out, so its count can be short. That limit may run through a band here, so the marks and centres of H 1s and C 2p may depend on it.", "The remaining notes are on the crystal's structure and ground state.", "Its volume ends 5% smaller than in the measured structure from which it began. The calculation leaves out thermal and zero-point expansion.", "The magnetic order is undecided, since the lowest states are too close to rank with confidence."]}, "run_times": {"this_property": ["Our DFT code, r²SCAN+rVV10 single point with density of states (75 atoms, 36 k-points, 270-point k-mesh for the density of states, spin-polarised): 12 min on 16 vCPUs (AMD EPYC)."]}}